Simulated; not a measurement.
{"formula": "C20H10ClN5OS", "space_group": "P-1", "property": "relaxed structure and formation energy", "method": {"name": "r²SCAN+rVV10", "program": "dft", "known_error": "On molecular and organic crystals with hydrogen in our tests, none with a Hubbard U, it put 14 formation energies 0.1 eV per atom below their measured enthalpies, and made volumes 5% too small, on average. Its competing phases and elements may have used any of our builds. Put on one zero, their energies agreed within 0.13 meV per atom in nine of ten, but about one magnetic run in fifty ended in another state."}, "notes": ["The hull is built from a list of measured and predicted phases of these elements, in the same method. Most of those were relaxed by a learned potential and then loosely by DFT, which in a few left the potential's cell as it was.", "The formation energy leaves out zero-point energy, which matters with so much hydrogen, and in our tests those of compounds rich in N–H bonds lay 0.06 to 0.19 eV per atom below their measured enthalpies.", "The cohesive energy is relative to free atoms, and not to free molecules.", "An organic compound can lie far above the hull and still keep, since its bonds change only over high barriers.", "The groups are judged by their atoms' distances, and leave out bonds to metals.", "A label such as C1 counts that element's sites, in the structure's order.", "The formation energy is relative to graphite, H₂ molecules, O₂ molecules, N₂ molecules, orthorhombic S₈ and Cl₂ molecules.", "Our list of phases has no other structure of this formula, so none was compared.", "In a crystal of molecules, the gap in r²SCAN+rVV10 was typically 35 to 45% narrower than by G₀W₀ in our tests."], "values": {"formation_energy_eV_per_atom": 0.022, "energy_above_hull_meV_per_atom": 286, "cohesive_energy_eV_per_atom": 5.47, "band_gap_eV": 2.51, "gap_is_direct": false, "least_direct_gap_eV": 2.54, "density_g_per_cm3": 1.61, "volume_Å3_per_atom": 10.98, "magnetic_order": "none", "covalent_groups_of_non_metals_per_formula_unit": {"C20H10ClN5OS": 1}, "dimensions_of_bonding": 0, "is_polar": false, "nearest_neighbours_Å": {"H–N": 1.02, "C–H": 1.08, "C–N": 1.16, "C–O": 1.22, "C–C": 1.38, "C–S": 1.73, "C–Cl": 1.74}, "neighbours": {"C1 and C9": "1 N at 1.16 Å and 1 C at 1.41 Å (N–C–C 176 to 177°)", "C2, C3, C5, C7, C13, C14, C18 and C20": "1 H at 1.08 Å and 2 C at 1.38 to 1.40 Å (C–C–C 118 to 121°)", "C4, C10, C11 and C19": "3 C at 1.39 to 1.47 Å", "C6": "1 O at 1.22 Å, 1 N at 1.43 Å and 1 C at 1.44 Å", "C8": "2 C at 1.39 Å (121° apart) and 1 Cl at 1.74 Å", "C12": "1 N at 1.37 Å and 2 C at 1.40 and 1.41 Å", "C15": "2 N at 1.32 and 1.39 Å and 1 C at 1.42 Å", "C16": "2 C at 1.39 and 1.41 Å (121° apart) and 1 S at 1.73 Å", "C17": "2 N at 1.30 and 1.41 Å (122° apart) and 1 S at 1.75 Å", "H1, H2, H3, H4, H7, H8, H9 and H10": "1 C at 1.08 Å", "H5": "1 N at 1.02 Å, facing 1 N at 2.03 Å (N–H···N 153°)", "H6": "1 N at 1.03 Å, facing 1 N at 1.71 Å (N–H···N 135°)", "O": "1 C at 1.22 Å", "N1 and N2": "1 C at 1.16 Å", "N3": "2 H at 1.02 and 1.03 Å (120° apart) and 1 C at 1.32 Å", "N4": "2 C at 1.30 and 1.37 Å (111° apart)", "N5": "3 C (1 at 1.39, 1 at 1.41 and 1 at 1.43 Å)", "S": "2 C at 1.73 and 1.75 Å (88° apart)", "Cl": "1 C at 1.74 Å"}, "lowest_mixture_of_other_formulas": [{"formula": "C", "share_of_atoms": 0.495}, {"formula": "NH4Cl", "space_group": "P-43m", "share_of_atoms": 0.158, "formation_energy_eV_per_atom": -0.706, "structure_is_from": "the Materials Project"}, {"formula": "NH4CH2O2N", "space_group": "Ibam", "share_of_atoms": 0.145, "formation_energy_eV_per_atom": -0.731, "structure_is_from": "the Materials Project"}, {"formula": "C3H6N6", "space_group": "P2_1/c", "share_of_atoms": 0.092, "formation_energy_eV_per_atom": -0.23}, {"formula": "(NH4)2S5", "space_group": "P2_1/c", "share_of_atoms": 0.079, "formation_energy_eV_per_atom": -0.3, "structure_is_from": "the Materials Project"}, {"formula": "N2", "space_group": "P4_2/mnm", "share_of_atoms": 0.032, "formation_energy_eV_per_atom": -0.047, "structure_is_from": "the Materials Project"}], "energy_above_that_mixture_meV_per_atom": 286}, "structure": {"cell": {"a": 6.244, "b": 12.162, "c": 12.735, "alpha": 60.8, "beta": 82.21, "gamma": 83.2}, "sites": [["C", "2i", 0.0016, 0.0306, 0.184], ["C", "2i", 0.1122, 0.3489, 0.6099], ["C", "2i", 0.1338, 0.2266, 0.6272], ["C", "2i", 0.1877, 0.9359, 0.7613], ["C", "2i", 0.1822, 0.6367, 0.1467], ["C", "2i", 0.212, 0.8045, 0.7938], ["C", "2i", 0.2104, 0.7649, 0.085], ["C", "2i", 0.282, 0.3966, 0.6322], ["C", "2i", 0.3082, 0.9481, 0.434], ["C", "2i", 0.3241, 0.1516, 0.6673], ["C", "2i", 0.3469, 0.0194, 0.6922], ["C", "2i", 0.3593, 0.5542, 0.1483], ["C", "2i", 0.4131, 0.269, 0.9778], ["C", "2i", 0.4115, 0.8116, 0.0245], ["C", "2i", 0.4258, 0.1588, 0.3146], ["C", "2i", 0.4415, 0.3983, 0.9154], ["C", "2i", 0.4542, 0.6261, 0.8105], ["C", "2i", 0.4716, 0.3239, 0.6726], ["C", "2i", 0.4647, 0.0281, 0.3499], ["C", "2i", 0.4921, 0.2018, 0.6897], ["H", "2i", -0.0358, 0.4061, 0.5799], ["H", "2i", 0.0032, 0.1904, 0.6072], ["H", "2i", 0.0278, 0.5992, 0.1929], ["H", "2i", 0.0763, 0.8307, 0.0836], ["H", "2i", 0.1249, 0.1445, 0.4044], ["H", "2i", 0.2203, 0.2981, 0.3145], ["H", "2i", 0.259, 0.2328, 0.026], ["H", "2i", 0.364, 0.8571, 0.2735], ["H", "2i", 0.4, 0.6387, 0.3073], ["H", "2i", 0.431, 0.9123, 0.9791], ["O", "2i", 0.0702, 0.7308, 0.8508], ["N", "2i", 0.1576, 0.0087, 0.1351], ["N", "2i", 0.1752, 0.8879, 0.506], ["N", "2i", 0.2472, 0.2015, 0.3542], ["N", "2i", 0.3589, 0.4251, 0.2076], ["N", "2i", 0.4178, 0.7584, 0.7614], ["S", "2i", 0.2551, 0.5211, 0.9017], ["Cl", "2i", 0.2564, 0.5499, 0.6109]], "relaxed_in": "r²SCAN+rVV10", "before_relaxation": {"source": "a measured one from the Crystallography Open Database", "space_group": "P-1", "cell": {"a": 6.444, "b": 12.311, "c": 12.747, "alpha": 61.34, "beta": 80.03, "gamma": 83}, "sites": [["C", "2i", 0.001, 0.0341, 0.1818], ["C", "2i", 0.1285, 0.3405, 0.6046], ["C", "2i", 0.1495, 0.2192, 0.6239], ["C", "2i", 0.1908, 0.9311, 0.7644], ["C", "2i", 0.1959, 0.6319, 0.1487], ["C", "2i", 0.2131, 0.8022, 0.7943], ["C", "2i", 0.2256, 0.7573, 0.0862], ["C", "2i", 0.2856, 0.3865, 0.6321], ["C", "2i", 0.3066, 0.9521, 0.4319], ["C", "2i", 0.325, 0.144, 0.6709], ["C", "2i", 0.3476, 0.0131, 0.6953], ["C", "2i", 0.3688, 0.5511, 0.1494], ["C", "2i", 0.4068, 0.275, 0.9787], ["C", "2i", 0.4224, 0.8033, 0.0242], ["C", "2i", 0.4257, 0.1604, 0.313], ["C", "2i", 0.4357, 0.4026, 0.9152], ["C", "2i", 0.451, 0.6261, 0.8101], ["C", "2i", 0.4597, 0.3135, 0.6801], ["C", "2i", 0.465, 0.0332, 0.3473], ["C", "2i", 0.48, 0.1925, 0.699], ["H", "2i", 0.0082, 0.3913, 0.573], ["H", "2i", 0.0432, 0.1869, 0.6049], ["H", "2i", 0.0616, 0.601, 0.1902], ["H", "2i", 0.1102, 0.8136, 0.0852], ["H", "2i", 0.1467, 0.1514, 0.3975], ["H", "2i", 0.2267, 0.2823, 0.3289], ["H", "2i", 0.274, 0.2433, 0.0224], ["H", "2i", 0.3999, 0.858, 0.2688], ["H", "2i", 0.4356, 0.6539, 0.3], ["H", "2i", 0.439, 0.8902, 0.9833], ["O", "2i", 0.0718, 0.7297, 0.8495], ["N", "2i", 0.1553, 0.0099, 0.1358], ["N", "2i", 0.1749, 0.8922, 0.5022], ["N", "2i", 0.2465, 0.2027, 0.3506], ["N", "2i", 0.3655, 0.4229, 0.2096], ["N", "2i", 0.4168, 0.7572, 0.7615], ["S", "2i", 0.2528, 0.5227, 0.9016], ["Cl", "2i", 0.2618, 0.539, 0.6083]]}}, "measured": ["Measured at 150 K: a = 6.444 Å, b = 12.311 Å, c = 12.747 Å, α = 61.34°, β = 80.03° and γ = 83.00° (Ibrahim et al., RSC Advances, 2018; COD 7231786). The relaxed volume is 4.4% smaller. In the measured cell, the relaxed fractional coordinates put every atom but H within 0.17 Å of its measured place, and every H within 0.34 Å. A measured place of H is often rough, above all where it was found with X-rays, which hardly see H and put it too near the atom that it is bonded to."], "notes_on_the_results": {"notes": ["DFT reaches this structure both by itself and after a learned potential has taken the relaxation's first steps. No distortion of lower symmetry was looked for, except any that an order of spins or orbitals brings, so the crystal may be unstable against one.", "The strongest bonds, judged by their lengths, form separate C₂₀H₁₀ON₅SCl groups, and the shortest contact between those is H–N at 2.03 Å. Between atoms other than H it is N–N at 2.97 Å.", "No moments survive from a start with parallel spins.", "The band gap is indirect, from the zone-boundary point k = (0, 0, 0.5) to a point near k = (0.39, 0.63, 0.37). The least direct gap lies at the zone-boundary point k = (0, 0.5, 0). Here k is in the reciprocal axes of the conventional cell."]}, "run_times": {"relaxation_and_ground_state": ["The learned potential PET-MAD, first guess at the structure, which DFT may not use (76 atoms): 75 s on 4 vCPUs (AMD EPYC).", "r²SCAN+rVV10 single point, 2 runs (76 atoms, 12 k-points, spin-polarised): 10 to 25 s each on 16 vCPUs.", "r²SCAN+rVV10 relaxation, 5 runs (76 atoms): from 12 s (12 k-points, 2 steps) to 57 s (12 k-points, 11 steps) on 16 vCPUs (Intel Xeon), summing to 3.5 min.", "r²SCAN+rVV10 single point with band energies, 3 runs (76 atoms, 12 k-points): from 21 s (bands at 15 k-points) to 53 s (bands at 60 k-points) on 16 vCPUs (Intel Xeon), summing to 2.0 min.", "Together these used 1.7 vCPU-hours."]}}